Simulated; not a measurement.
{"formula": "Sr4AuZn", "space_group": "P4/mmm", "property": "Bader charges", "method": {"name": "r²SCAN, with Bader's analysis of the density", "program": "our DFT code", "known_error": "In our tests on over 100 crystals, our DFT code's and VASP's mean charges of an element differed by 0.01 e in the median, and by about 0.3 e at most, in perchlorates, where our DFT code's match a calculation with all the electrons."}, "notes": ["Sites are numbered by element in the order of the structure's list, and are given only where an element's atoms differ by 0.05 e or more.", "A Bader charge is not an oxidation state: in a salt it's usually smaller, and in an alloy it also counts how the atoms share the space.", "Our own script averages the atoms' charges, and gives any maximum of the density on a bond between two like atoms of a non-metal or metalloid to those atoms.", "Electrons between the atoms, as in an electride, count as an atom's unless the density has a maximum there.", "The values leave out spin–orbit coupling."], "structure": {"cell": {"a": 3.919, "c": 14.291}, "sites": [["Sr", "2g", 0, 0, 0.3686], ["Sr", "2h", 0.5, 0.5, 0.1261], ["Au", "1a", 0, 0, 0], ["Zn", "1d", 0.5, 0.5, 0.5]], "relaxed_in": "r²SCAN", "starting_structure": "a calculated one from the Alexandria database"}, "values": {"mean_charges_e": {"Sr": 1.0, "Au": -1.99, "Zn": -2.02}, "charges_of_unlike_sites_e": {"Sr1": 0.97, "Sr2": 1.04}, "mean_basin_volumes_Å3": {"Sr": 29.7, "Au": 48.2, "Zn": 52.4}}, "ground_state": {"method": "r²SCAN", "program": "our DFT code", "energy_above_hull_meV_per_atom": 36, "magnetic_order": "none"}, "run_times": {"this_property": ["Our DFT code, r²SCAN single point with Bader charges (6 atoms, 392 k-points): 18 s on 4 vCPUs (AMD EPYC)."]}}